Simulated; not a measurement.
{"formula": "NpIrAl4Si2", "space_group": "P4/mmm", "property": "plasma frequency and Fermi velocity", "method": {"name": "r²SCAN", "program": "The DFT code and BoltzTraP2 26.3.1", "known_error": "In our tests on 28 metals, its plasma frequencies missed the measured ones by 13% in the median and were mostly too high, most of all in the magnets Fe and FeSn, at 1.7 and 2.6 times the measured."}, "notes": ["BoltzTraP2 interpolated the bands from 12795 irreducible k-points. The sums over the Fermi surface are at 300 K, without spin–orbit coupling. The plasma frequency is Drude's, unscreened. All electrons are taken to have one mean free path λ, which isn't calculated. Correlations that make electrons heavier are left out.", "In reality an actinide's 5f bands are much changed by spin–orbit coupling and by correlation, which are left out, so these figures are only a rough guide wherever those bands reach the Fermi level.", "These are the figures of the magnetic order that is given, and can change much with that order.", "The remaining notes are on the crystal's structure and ground state.", "A partly filled 5f shell has several states in r²SCAN, and a calculation can end in one that is up to 0.1 eV per atom above the lowest, with another gap and another ranking of the magnetic orders. In our tests, r²SCAN's volumes for metals with moments on uranium, plutonium or americium ran from 6% too small to 15% too large.", "The ground state's moments on neptunium are the spins alone, without the orbital moments that spin–orbit coupling brings. The real moments on neptunium, and their order, may be quite different, and in many such metals they vanish.", "DFT can miss strong correlation in the 5f bands of neptunium, so the real states at the Fermi level may be quite different.", "r²SCAN can give a metal moments that are too large, or that the real one lacks, and can choose the wrong order."], "caution": "The crystal's structure or ground state is in some doubt; see the notes after the results.", "structure": {"cell": {"a": 4.194, "c": 8.001}, "sites": [["Np", "1a", 0, 0, 0], ["Ir", "1b", 0, 0, 0.5], ["Al", "4i", 0, 0.5, 0.3309], ["Si", "2h", 0.5, 0.5, 0.1415]], "relaxed_in": "r²SCAN", "starting_structure": "a calculated one, made by putting other elements into a structure from the Materials Project or the Crystallography Open Database and relaxing it with the learned potential PET-OMat"}, "values": {"plasma_frequency_eV": 2.75, "rms_fermi_velocity_1e5_m_per_s": 4.28, "resistivity_times_mean_free_path_1e-16_ohm_m2": 30.1, "lowest_plasma_frequency_eV": 2.35, "highest_plasma_frequency_eV": 2.94, "resistivity_times_mean_free_path_along_best_axis_1e-16_ohm_m2": 26.7, "resistivity_times_mean_free_path_along_worst_axis_1e-16_ohm_m2": 40.4}, "ground_state": {"method": "r²SCAN", "program": "dft", "energy_above_hull_meV_per_atom": 0, "magnetic_order": "antiferromagnetic", "kind_of_order_is_decided_in_this_method": false}, "notes_on_the_results": {"notes": ["The plasma frequency is 2.94 eV in the ab plane and 2.35 along c, with a root mean square of 2.75. On their own k-mesh, these sums have 0.28 states per eV and atom at the Fermi level.", "The resistivity times λ is 26.7 × 10⁻¹⁶ Ω m² in the ab plane and 40.4 along c, with a harmonic mean of 30.1.", "The remaining notes are on the crystal's structure and ground state.", "The magnetic order is undecided, since the lowest states are too close to rank with confidence.", "In its magnetic order, a distortion strains the crystal by up to 0.6%, which is averaged out in the structure that is given."]}, "run_times": {"this_property": ["r²SCAN single point with band energies, 43 runs (16 atoms, 300 k-points, spin-polarised): from 34 s (bands at 320 k-points) to 3.1 min (bands at 675 k-points) on 16 vCPUs, summing to 78 min.", "BoltzTraP2, band interpolation and Boltzmann transport, 5 runs (16 atoms): from 4 s (14 bands, 60 irreducible k-points) to 44 s (16 bands, 2,295 irreducible k-points) on 4 vCPUs (AMD EPYC), summing to 70 s.", "BoltzTraP2, band interpolation and Boltzmann transport, 2 runs (16 atoms, 16 bands): 2.2 min (6,072 irreducible k-points) and 16 min (12,795 irreducible k-points) on 32 vCPUs.", "Together these used 31 vCPU-hours."]}}